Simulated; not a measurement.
{"formula": "Ca2NiRuO6", "space_group": "C2/m", "property": "plasma frequency and Fermi velocity", "method": {"name": "r²SCAN+U (U = 2.4 eV on Ni)", "program": "The DFT code and BoltzTraP2 26.3.1", "known_error": "In our tests on 28 metals, its plasma frequencies missed the measured ones by 13% in the median and were mostly too high, most of all in the magnets Fe and FeSn, at 1.7 and 2.6 times the measured."}, "notes": ["BoltzTraP2 interpolated the bands from 476 irreducible k-points. The sums over the Fermi surface are at 300 K, without spin–orbit coupling. The plasma frequency is Drude's, unscreened. All electrons are taken to have one mean free path λ, which isn't calculated. Correlations that make electrons heavier are left out.", "These figures depend on the U, and this method can leave a real Mott insulator metallic.", "These are the figures of the magnetic order that is given, and can change much with that order.", "The remaining notes are on the crystal's structure and ground state.", "r²SCAN+U can choose the wrong magnetic order, or give one to a crystal that really has none."], "caution": "The crystal's structure or ground state is in some doubt; see the notes after the results.", "structure": {"cell": {"a": 9.35, "b": 5.411, "c": 5.467, "beta": 125.38}, "sites": [["Ca", "4i", 0.2502, 0, 0.7348], ["Ni", "2a", 0, 0, 0], ["Ru", "2d", 0, 0.5, 0.5], ["O", "4i", 0.2599, 0, 0.1654], ["O", "8j", 0.0533, 0.2541, 0.3112]], "relaxed_in": "r²SCAN+U (U = 2.4 eV on Ni)", "starting_structure": "a calculated one from the Alexandria database"}, "values": {"plasma_frequency_eV": 1.24, "rms_fermi_velocity_1e5_m_per_s": 1.11, "resistivity_times_mean_free_path_1e-16_ohm_m2": 39.7, "lowest_plasma_frequency_eV": 1.11, "highest_plasma_frequency_eV": 1.32, "resistivity_times_mean_free_path_along_best_axis_1e-16_ohm_m2": 35.7, "resistivity_times_mean_free_path_along_worst_axis_1e-16_ohm_m2": 47.9, "spin_polarisation_of_current_percent": 100}, "ground_state": {"method": "r²SCAN+U", "program": "dft", "energy_above_hull_meV_per_atom": 21, "magnetic_order": "ferromagnetic", "kind_of_order_is_decided_in_this_method": false}, "notes_on_the_results": {"notes": ["The plasma frequency is 1.32 eV at 12° from a, 1.27 along b and 1.11 at 12° from the normal to the ab plane, with a root mean square of 1.24.", "The resistivity times λ is 35.7 × 10⁻¹⁶ Ω m² along [10−1], 37.6 along b and 47.9 at 20° from the normal to the ab plane, with a harmonic mean of 39.7.", "The mean plasma frequency is 1.24 eV for the majority spin and 0.00 eV for the minority spin, which add in squares. In these sums the two spins have 0.53 and 0.00 states per eV and atom. With one relaxation time, the current's spin polarisation is 100%, in favour of the majority spin.", "The remaining notes are on the crystal's structure and ground state.", "The magnetic order is undecided, since the lowest states are too close to rank with confidence.", "The crystal comes out as a metal with its U, which suits insulators: a U favours moments, and an order of charges or orbitals that would open a gap can be missed.", "The ground state leaves out spin–orbit coupling, which is strong on Ru, and can change or remove the moments, and with them the order and any gap."]}, "run_times": {"this_property": ["r²SCAN+U single point with band energies, 3 runs (10 atoms, 810 k-points, spin-polarised): from 27 s (bands at 476 k-points) to 31 s (bands at 205 k-points) on 16 vCPUs (AMD EPYC), summing to 86 s.", "BoltzTraP2, band interpolation and Boltzmann transport, 2 runs (10 atoms): 3 s (4 bands, 205 irreducible k-points) and 4 s (5 bands, 476 irreducible k-points) on 4 vCPUs (AMD EPYC).", "Together these used 23 vCPU-minutes."]}}